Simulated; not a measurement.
{"formula": "ScRu6Ge6", "space_group": "P6/mmm", "property": "relaxed structure and formation energy", "method": {"name": "r²SCAN", "program": "dft", "known_error": "On alloys and other crystals with few anions or none in our tests, it missed measured formation enthalpies by 0.05 eV per atom and volumes by 1.5% on average. Its competing phases and elements may have used any of our builds. Put on one zero, their energies agreed within 0.13 meV per atom in nine of ten, but about one magnetic run in fifty ended in another state."}, "notes": ["A learned potential took the relaxation's first steps, and DFT finished it. No distortion of lower symmetry was looked for, except any that an order of spins or orbitals brings, so the crystal may be unstable against one.", "The hull is built from a list of measured and predicted phases of these elements, in the same method. Most of those were relaxed by a learned potential and then loosely by DFT, which in a few left the potential's cell as it was.", "In our tests the cohesive energies of 22 transition metals missed by 0.4 eV per atom on average, and a compound carries its elements' errors in proportion.", "The states at the Fermi level are averaged over about 0.1 eV.", "A label such as Ge1 counts that element's sites, in the structure's order.", "The formation energy is relative to hcp Sc (ferromagnetic in r²SCAN, unlike the real metal; the moments lower that metal by about 40 meV per Sc atom), hcp Ru and diamond Ge.", "Our list of phases has no other structure of this formula, so none was compared.", "The calculation leaves out spin–orbit coupling, which is strong on Ru, and can change or remove the moments, and with them the order and any gap.", "r²SCAN can give a metal moments that are too large, or that the real one lacks, and can choose the wrong order."], "caution": "Some of these results are doubtful; see the notes after them.", "values": {"formation_energy_eV_per_atom": -0.236, "energy_above_hull_meV_per_atom": 169, "cohesive_energy_eV_per_atom": 5.24, "band_gap_eV": 0.0, "states_at_fermi_level_per_eV_per_atom": 0.47, "unenhanced_sommerfeld_coefficient_mJ_per_K2_per_mol_of_atoms": 1.11, "density_g_per_cm3": 8.99, "volume_Å3_per_atom": 15.45, "magnetic_order": "antiferromagnetic", "kind_of_order_is_decided_in_this_method": false, "net_moment_μB_per_formula_unit": 0.0, "dimensions_of_bonding": 3, "is_polar": false, "nearest_neighbours_Å": {"Ge–Ge": 2.48, "Ru–Ge": 2.51, "Sc–Ge": 2.69}, "neighbours": {"Sc": "8 Ge (2 at 2.69 and 6 at 3.14 Å, the nearest two 180° apart) and 12 Ru at 3.35 Å", "Ru": "6 Ge (2 at 2.51, 2 at 2.52 and 2 at 2.81 Å), 4 Ru at 2.72 Å and 2 Sc at 3.35 Å [distorted icosahedron]", "Ge1": "6 Ru at 2.51 Å, 3 Sc at 3.14 Å and 3 Ge at 3.14 Å", "Ge2": "6 Ru at 2.52 Å", "Ge3": "1 Ge at 2.48 Å, 1 Sc at 2.69 Å and 6 Ru at 2.81 Å"}, "lowest_mixture_of_other_formulas": [{"formula": "Ru2Ge3", "space_group": "Pbcn", "share_of_atoms": 0.641, "formation_energy_eV_per_atom": -0.326, "structure_is_from": "the Materials Project"}, {"formula": "ScRuGe", "space_group": "P-62m", "share_of_atoms": 0.231, "formation_energy_eV_per_atom": -0.849, "structure_is_from": "the Materials Project"}, {"formula": "Ru", "share_of_atoms": 0.128}], "energy_above_that_mixture_meV_per_atom": 169}, "structure": {"cell": {"a": 5.433, "c": 7.858}, "sites": [["Sc", "1a", 0, 0, 0], ["Ru", "6i", 0.5, 0, 0.2497], ["Ge", "2c", "1/3", "2/3", 0], ["Ge", "2d", "1/3", "2/3", 0.5], ["Ge", "2e", 0, 0, 0.3425]], "relaxed_in": "r²SCAN", "before_relaxation": {"source": "a guess, made by putting other elements into another crystal's structure, and relaxing or resizing it with learned potentials", "space_group": "P6/mmm", "cell": {"a": 5.392, "c": 7.952}, "sites": [["Sc", "1a", 0, 0, 0], ["Ru", "6i", 0.5, 0, 0.25], ["Ge", "2c", "1/3", "2/3", 0], ["Ge", "2d", "1/3", "2/3", 0.5], ["Ge", "2e", 0, 0, 0.3402]]}}, "notes_on_the_results": {"notes": ["The relaxed crystal is itself among the listed phases, one built by analogy with a form of ScFe₆Ge₆.", "The magnetic order is undecided, since the lowest states are too close to rank with confidence."]}, "run_times": {"relaxation_and_ground_state": ["The learned potential PET-MAD, first guess at the structure, which DFT may not use (13 atoms): 11 s on 4 vCPUs (Intel Xeon).", "r²SCAN single point, 7 runs (13 atoms): from 8 s (245 k-points, light settings) to 30 s (288 k-points, spin-polarised, light settings) on 4 vCPUs (Intel Xeon), summing to 2.4 min.", "r²SCAN single point, 17 runs (spin-polarised): from 7 s (13 atoms, 245 k-points, light settings) to 1.8 min (26 atoms, 144 k-points, light settings) on 16 vCPUs, summing to 9.5 min.", "r²SCAN relaxation, 4 runs (spin-polarised): from 20 s (13 atoms, 245 k-points, 5 steps) to 75 s (26 atoms, 324 k-points, 4 steps) on 16 vCPUs (Intel Xeon), summing to 3.0 min.", "r²SCAN single point (26 atoms, 144 k-points, spin-polarised, light settings): 2.9 min on 16 vCPUs (Intel Xeon).", "r²SCAN single point with band energies (26 atoms, 324 k-points, bands at 71 k-points, spin-polarised): 80 s on 16 vCPUs (Intel Xeon).", "Together these used 4.6 vCPU-hours."]}}